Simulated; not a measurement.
{"molecule": "MoO2I", "what": "How iododioxomolybdenum ionises, takes up an electron and breaks into ions, in the gas", "formula": "IMoO2", "about": "Each species is calculated as one molecule in vacuum, in its lowest form found. Molecules are chosen to fill series, and some have never been made.", "series": ["The ions of MO2I, in the gas", "The ions of MoO2X, in the gas", "The ions of MoOₙI, in the gas", "The ions of MoO2Iₙ, in the gas", "Ions by the loss of O from MO2I, in the gas", "Ions by the loss of O from MoO2X, in the gas", "Ions by the loss of O from MoO2Iₙ, in the gas", "Ions by the loss of I from MO2I, in the gas", "Ions by the loss of X from MoO2X, in the gas", "Ions by the loss of I from MoOₙI, in the gas"], "method": {"program": "PySCF 2.15.1, with density fitting. Our own code converges most of its orbitals, by direct minimisation, moves the atoms, and does some of its sums in a faster order.", "structures": "Relaxed in ωB97X-D3(BJ) and def2-TZVP (def2-SVP on C and H past 12 atoms), with core potentials beyond Kr, and with diffuse s and p functions for an anion. Differences of its forces gave the harmonic vibrations. Hirshfeld's charges and spins rest on spherical, spin-restricted Hartree–Fock atoms in their ground configurations, with fractional fillings.", "search": "A neutral's shapes, conformers and spins were searched with the learned potential OrbMol-v2, and then with DFT. Each ion was relaxed in its likely spins, first in def2-SVP, from the neutral's structure, from forms that the potential proposed and, with up to 8 atoms, from stretched and bent ones. It's the lowest form that any start reached, even if its bonds changed. Other isomers weren't searched for, and may lie lower.", "energies": "Differences of single points on those structures, with all electrons and scalar relativity (X2C), in x2c-TZVPPall with diffuse s, p and d functions (on H, x2c-TZVPall with a diffuse s). Each electronic state is the lowest found in ωB97X-D3(BJ), and the other methods start from it. Open shells are unrestricted, and so is a singlet where that was found to lower it. The main method is ωB97M-V, whose VV10 term is added after convergence, and B2GP-PLYP is a double hybrid. Each species has the spin that is lowest in ωB97M-V, unless all three other functionals put another lower. PBE0, and r²SCAN more so, tend to spread a hole or an extra electron too widely, which makes such ions too stable. An anion counts only if it holds its electron, in ωB97M-V and at its own structure, since the energy of one that doesn't depends on the basis.", "CCSD(T)": "On BHandHLYP's determinant of the same state, in x2c-QZVPPall with diffuse s to f functions (on H, x2c-TZVPPall with diffuse s and p). The empty orbitals are cut to the natural ones with fillings over about 10⁻⁴, and MP2 adds the rest. The valence is correlated, with the outer core of groups 1 to 12 and the filled d shell of groups 13 and 14. It isn't extrapolated to a complete basis.", "shared_terms": "Every method's value includes the same spin–orbit shift, from two-component X2C with Boettger's screening, in a split-valence basis, with 30% exact and 70% non-collinear Slater exchange, whose spin part is scaled where a transition metal's spin would otherwise change. In tests that scaling itself lowered a state by up to 0.14 eV (2% of an ionisation energy), and which states had it isn't recorded. The shift can also miss much of a degenerate level's lowering, which matters most in small radicals of heavy metals. Adiabatic values and thresholds are for 0 K, with the same unscaled zero-point energies. Vertical ones have none. An affinity is positive where the anion lies below the neutral.", "neutrals_whose_search_was_refined_in_PBE0-D3(BJ)_in_dft": ["MoO2I", "MoO2"]}, "checks_against_measurements": ["On 24 measured vertical ionisation energies of transition metals' compounds (d⁰ and d¹⁰ halides and oxides, metallocenes and two carbonyls), ωB97M-V is off by a mean of 0.22 eV (2.3%), which passes the limit of 5% that was set beforehand, as do its trends. It had no case like this one, so this counts as unchecked.", "On 23 measured adiabatic ionisation energies of transition metals' compounds (small oxides, carbonyls, Cp compounds and three monofluorides), ωB97M-V is off by a mean of 0.22 eV (2.9%), which passes the limit of 5% that was set beforehand, as do its trends. It had no case like this one, so this counts as unchecked.", "On 36 measured adiabatic electron affinities of transition metals' compounds (mostly oxides and carbonyls, with only two halides), ωB97M-V is off by a mean of 0.20 eV (9.8%), which passes the limit of 12% that was set beforehand, as do its trends. It had no case like this one, so this counts as unchecked.", "On 14 measured vertical detachment energies (two thirds of them of metal halides' closed-shell anions), ωB97M-V is off by a mean of 0.13 eV (2.7%), but that is too few to judge. It gave no value for 1 more. Its mean signed error is -2.0%, and its largest is 0.22 eV. Its differences between related molecules are 17% off, and 5 of the 5 that are clearly not zero have the right sign. The other methods' mean errors are PBE0-D3(BJ) 11.1% on 14, r²SCAN-D4 15.0% on 14, B2GP-PLYP-D3(BJ) 5.4% on 14, CCSD(T) 1.2% on 14.", "On 16 measured thresholds of dissociative ionisation (of halomethanes, three hydrides and three carbonyls), ωB97M-V is off by a mean of 0.25 eV (2.1%), which passes the limit of 3% that was set beforehand, as do its trends. It had no case like this one, so this counts as unchecked.", "Vertical affinities and the other thresholds have no check of their own."], "check_of_the_search": "120 of these molecules, of up to 25 atoms, were drawn at random and calculated again from other starts, with twice the search. Of 63 main-group ones, 59 kept their ionisation energies and adiabatic affinity within 0.05 eV (about 0.5% of an ionisation energy), and in 1 a value changed by over 0.2 eV or only one search found the ion. Of 57 with a transition metal, 54 kept their ionisation energies and adiabatic affinity within 0.05 eV (about 0.5% of an ionisation energy), and in none a value changed by over 0.2 eV or only one search found the ion.", "check_in_a_second_code": "Psi4 1.11 repeated ωB97M-V's single points for 56 small molecules drawn at random, from its own first guess and with no search for the electronic state. Of 99 adiabatic ionisation energies and affinities, 88 agree within 0.02 eV (about 0.2% of an ionisation energy, or 1% of an affinity), and 9 differ by over 0.1 eV. In 8 of those Psi4's total energies are the higher, as they would be if it stopped in a higher state. The median difference is 0.3 meV. ", "doubts": ["ωB97X-D3(BJ)'s bonds from iodine to heavy atoms are often 1 to 2% shorter than PBE0-D3(BJ)'s, and probably too short and stiff. We estimate that this lowers every method's vertical affinity and detachment energy by about 0.05 eV for each iodine, and by up to 0.3 eV (10 to 17%) in SnI4.", "Some of these results are doubtful; see the notes after them."], "ionisation": {"vertical_ionisation_energy": {"eV": {"ωB97M-V": 9.36, "PBE0-D3(BJ)": 9.24, "r²SCAN-D4": 9.07, "B2GP-PLYP-D3(BJ)": 8.8, "CCSD(T)": 9.05}, "agreement": "They agree on its sign, and span 0.56 eV (6% of ωB97M-V's).", "of_which_eV": {"spin–orbit": -0.03}}, "adiabatic_ionisation_energy": {"eV": {"ωB97M-V": 9.12, "PBE0-D3(BJ)": 8.98, "r²SCAN-D4": 8.85, "B2GP-PLYP-D3(BJ)": 8.66, "CCSD(T)": 8.91}, "agreement": "They agree on its sign, and span 0.46 eV (5% of ωB97M-V's).", "of_which_eV": {"zero-point": 0.02, "spin–orbit": -0.02}}, "the_ion's_relaxation_from_the_neutral's_structure_in_ωB97M-V_eV": -0.27, "the_orbital_that_is_emptied_in_ωB97M-V": {"percent_on": {"Mo 4d": 58, "O 2p": 19, "Mo 5s": 14, "beyond the free atoms' filled and partly filled shells": 5}, "rms_radius_Å": 1.5, "without_that_electron_it_is_a": "singlet"}}, "attachment": {"vertical_electron_affinity": {"eV": {"ωB97M-V": 2.33, "PBE0-D3(BJ)": 2.17, "r²SCAN-D4": 2.07, "B2GP-PLYP-D3(BJ)": 1.95, "CCSD(T)": 2.12}, "agreement": "They agree on its sign, and span 0.38 eV (16% of ωB97M-V's).", "of_which_eV": {"spin–orbit": 0.01}}, "adiabatic_electron_affinity": {"eV": {"ωB97M-V": 2.81, "PBE0-D3(BJ)": 2.68, "r²SCAN-D4": 2.53, "B2GP-PLYP-D3(BJ)": 2.45, "CCSD(T)": 2.6}, "agreement": "They agree on its sign, and span 0.36 eV (13% of ωB97M-V's).", "of_which_eV": {"zero-point": 0.02, "spin–orbit": -0.01}}, "anion's_vertical_detachment_energy": {"eV": {"ωB97M-V": 3.08, "PBE0-D3(BJ)": 2.94, "r²SCAN-D4": 2.73, "B2GP-PLYP-D3(BJ)": 2.78, "CCSD(T)": 2.75}, "agreement": "They agree on its sign, and span 0.35 eV (11% of ωB97M-V's).", "of_which_eV": {"spin–orbit": -0.02}}, "the_ion's_relaxation_from_the_neutral's_structure_in_ωB97M-V_eV": -0.48, "the_extra_electron's_orbital_in_the_relaxed_anion_in_ωB97M-V": {"percent_on": {"Mo 4d": 62, "O 2p": 20, "I 5p": 12, "beyond the free atoms' filled and partly filled shells": 6}, "rms_radius_Å": 1.7, "without_that_electron_it_is_a": "doublet"}}, "breaking": {"a_threshold_is": "The least energy that an electron has to bring, for two parts at rest in their lowest forms. An ion can appear later than that, since no barrier or rate of breaking is calculated, and attachment happens only at the molecule's resonances, which aren't calculated either. A negative threshold means that the step gives out energy. To break a bond into neutrals or an ion pair, an electron usually has to excite the molecule first, which can take several eV more than the energy given. Only the breaks that are listed were calculated, and another, such as one within a ligand or the loss of H2 or HX, may need less.", "breaks": [{"parts": [{"species": "MoOI", "name": "iodooxomolybdenum", "spins": {"MoOI": "quartet"}, "notes": ["Its ions weren't calculated here."]}, {"species": "O", "name": "oxygen atom", "spins": {"O": "triplet", "O⁺": "quartet", "O⁻": "doublet"}, "in_ωB97M-V_eV": {"adiabatic ionisation energy": 13.79, "adiabatic electron affinity": 1.47}}], "thresholds": [{"bond dissociation energy at 0 K": "MoO2I → MoOI + O", "eV": {"ωB97M-V": 6.03, "PBE0-D3(BJ)": 6.02, "r²SCAN-D4": 6.47, "B2GP-PLYP-D3(BJ)": 6.53, "CCSD(T)": 6.35}, "agreement": "They agree on its sign, and span 0.51 eV (8% of ωB97M-V's).", "of_which_eV": {"zero-point": -0.09, "spin–orbit": 0.0}}, {"dissociative ionisation": "e⁻ + MoO2I → MoOI + O⁺ + 2 e⁻", "eV": {"ωB97M-V": 19.82, "PBE0-D3(BJ)": 19.85, "r²SCAN-D4": 20.16, "B2GP-PLYP-D3(BJ)": 20.17, "CCSD(T)": 19.85}, "agreement": "They agree on its sign, and span 0.35 eV (2% of ωB97M-V's).", "of_which_eV": {"zero-point": -0.09, "spin–orbit": 0.0}, "dissociation_energy_of_MoO2I⁺_into_these_in_ωB97M-V_eV": 10.7}, {"dissociative attachment": "e⁻ + MoO2I → MoOI + O⁻", "eV": {"ωB97M-V": 4.56, "PBE0-D3(BJ)": 4.65, "r²SCAN-D4": 4.98, "B2GP-PLYP-D3(BJ)": 5.15, "CCSD(T)": 4.95}, "agreement": "They agree on its sign, and span 0.59 eV (13% of ωB97M-V's).", "of_which_eV": {"zero-point": -0.09, "spin–orbit": 0.0}, "dissociation_energy_of_MoO2I⁻_into_these_in_ωB97M-V_eV": 7.37}]}, {"parts": [{"species": "MoO2", "name": "molybdenum dioxide", "spins": {"MoO2": "triplet", "MoO2⁺": "doublet", "MoO2⁻": "quartet"}, "in_ωB97M-V_eV": {"adiabatic ionisation energy": 8.63, "adiabatic electron affinity": 2.09}}, {"species": "I", "name": "iodine atom", "spins": {"I": "doublet", "I⁺": "triplet", "I⁻": "singlet"}, "in_ωB97M-V_eV": {"adiabatic ionisation energy": 10.32, "adiabatic electron affinity": 2.92}}], "thresholds": [{"bond dissociation energy at 0 K": "MoO2I → MoO2 + I", "eV": {"ωB97M-V": 3.06, "PBE0-D3(BJ)": 3.2, "r²SCAN-D4": 3.27, "B2GP-PLYP-D3(BJ)": 3.39, "CCSD(T)": 3.24}, "agreement": "They agree on its sign, and span 0.33 eV (11% of ωB97M-V's).", "of_which_eV": {"zero-point": -0.04, "spin–orbit": -0.28}}, {"dissociative ionisation": "e⁻ + MoO2I → MoO2⁺ + I + 2 e⁻", "eV": {"ωB97M-V": 11.69, "PBE0-D3(BJ)": 11.89, "r²SCAN-D4": 11.92, "B2GP-PLYP-D3(BJ)": 11.99, "CCSD(T)": 11.71}, "agreement": "They agree on its sign, and span 0.30 eV (3% of ωB97M-V's).", "of_which_eV": {"zero-point": -0.03, "spin–orbit": -0.28}, "dissociation_energy_of_MoO2I⁺_into_these_in_ωB97M-V_eV": 2.57}, {"dissociative ionisation": "e⁻ + MoO2I → MoO2 + I⁺ + 2 e⁻", "eV": {"ωB97M-V": 13.39, "PBE0-D3(BJ)": 13.56, "r²SCAN-D4": 13.65, "B2GP-PLYP-D3(BJ)": 13.66, "CCSD(T)": 13.5}, "agreement": "They agree on its sign, and span 0.27 eV (2% of ωB97M-V's).", "of_which_eV": {"zero-point": -0.04, "spin–orbit": -0.49}, "dissociation_energy_of_MoO2I⁺_into_these_in_ωB97M-V_eV": 4.27}, {"dissociative attachment": "e⁻ + MoO2I → MoO2⁻ + I", "eV": {"ωB97M-V": 0.98, "PBE0-D3(BJ)": 1.15, "r²SCAN-D4": 1.3, "B2GP-PLYP-D3(BJ)": 1.52, "CCSD(T)": 1.17}, "agreement": "They agree on its sign, and span 0.54 eV (55% of ωB97M-V's).", "of_which_eV": {"zero-point": -0.05, "spin–orbit": -0.28}, "dissociation_energy_of_MoO2I⁻_into_these_in_ωB97M-V_eV": 3.78}, {"dissociative attachment": "e⁻ + MoO2I → MoO2 + I⁻", "eV": {"ωB97M-V": 0.14, "PBE0-D3(BJ)": 0.23, "r²SCAN-D4": 0.27, "B2GP-PLYP-D3(BJ)": 0.48, "CCSD(T)": 0.3}, "agreement": "They agree on its sign, and span 0.34 eV (243% of ωB97M-V's).", "of_which_eV": {"zero-point": -0.04, "spin–orbit": 0.03}, "dissociation_energy_of_MoO2I⁻_into_these_in_ωB97M-V_eV": 2.95}, {"ion pair": "e⁻ + MoO2I → MoO2⁺ + I⁻ + e⁻", "eV": {"ωB97M-V": 8.77, "PBE0-D3(BJ)": 8.92, "r²SCAN-D4": 8.91, "B2GP-PLYP-D3(BJ)": 9.08, "CCSD(T)": 8.77}, "agreement": "They agree on its sign, and span 0.31 eV (4% of ωB97M-V's).", "of_which_eV": {"zero-point": -0.03, "spin–orbit": 0.03}}]}], "notes": ["Some or all of the channels that give an ion of MoOI are missing here, and they may need much less than those given."]}, "structures": [{"species": "MoO2I", "spin": "doublet", "⟨S²⟩_in_ωB97M-V": 0.75, "in_ωB97X-D3(BJ)": {"parts": [{"part": "Mo", "count": 1, "Hirshfeld_charge_e": 0.79, "Hirshfeld_spin": 0.92}, {"part": "O", "count": 2, "distances_Å": {"Mo–O": 1.67}, "Hirshfeld_charge_e": -0.34, "Hirshfeld_spin": 0.04}, {"part": "I", "count": 1, "distances_Å": {"Mo–I": 2.58}, "Hirshfeld_charge_e": -0.12, "Hirshfeld_spin": 0.01}], "angles_degrees": {"I–Mo–O": [118], "O–Mo–O": [112]}, "zero_point_energy_eV": 0.184, "harmonic_wavenumbers_cm⁻¹": "104 141 232 374 1029 1085", "atoms_Å": "Mo 0.000 0.000 0.000; O 0.462 0.692 -1.447; O 1.302 -0.615 0.846; I -2.227 -1.301 0.070"}}, {"species": "MoO2I⁺", "spin": "singlet", "spins_relaxed": ["singlet", "triplet"], "starts_relaxed": {"by the learned potential": 24, "by DFT": 9}, "in_ωB97X-D3(BJ)": {"parts": [{"part": "Mo", "count": 1, "Hirshfeld_charge_e": 1.17}, {"part": "O", "count": 2, "distances_Å": {"Mo–O": 1.639}, "Hirshfeld_charge_e": -0.18}, {"part": "I", "count": 1, "distances_Å": {"Mo–I": 2.503}, "Hirshfeld_charge_e": 0.2}], "angles_degrees": {"I–Mo–O": [108, 109], "O–Mo–O": [106]}, "zero_point_energy_eV": 0.205, "harmonic_wavenumbers_cm⁻¹": "183 188 296 408 1087 1139", "atoms_Å": "Mo 0.000 0.000 0.000; O 0.519 0.493 -1.474; O 1.284 -0.742 0.698; I -1.816 -1.691 -0.325"}}, {"species": "MoO2I⁻", "spin": "triplet", "⟨S²⟩_in_ωB97M-V": 2.01, "spins_relaxed": ["singlet", "triplet"], "electronic_energies_of_other_low_spins_over_this_one_eV": {"singlet": {"ωB97M-V": 0.15, "PBE0-D3(BJ)": 0.19, "r²SCAN-D4": 0.1, "B2GP-PLYP-D3(BJ)": 0.16, "note": "This is a mixture of spins (⟨S²⟩ is 0.73 in ωB97M-V), so the pure singlet's gap may differ much."}}, "starts_relaxed": {"by the learned potential": 40, "by DFT": 16}, "in_ωB97X-D3(BJ)": {"parts": [{"part": "Mo", "count": 1, "Hirshfeld_charge_e": 0.45, "Hirshfeld_spin": 1.78}, {"part": "O", "count": 2, "distances_Å": {"Mo–O": 1.719}, "Hirshfeld_charge_e": -0.52, "Hirshfeld_spin": 0.05}, {"part": "I", "count": 1, "distances_Å": {"Mo–I": 2.706}, "Hirshfeld_charge_e": -0.42, "Hirshfeld_spin": 0.11}], "angles_degrees": {"I–Mo–O": [118], "O–Mo–O": [124]}, "zero_point_energy_eV": 0.164, "harmonic_wavenumbers_cm⁻¹": "116 118 179 321 917 988", "atoms_Å": "Mo 0.000 0.000 0.000; O 0.228 1.130 -1.275; O 1.165 -0.302 1.226; I -2.320 -1.392 0.080"}}], "notes_on_the_results": {"doubts": ["ωB97M-V is 0.39 eV from CCSD(T) for e⁻ + MoO2I → MoOI + O⁻, so the main value is unsure.", "CCSD(T) is unsure, since its triples move it by 0.84 eV for e⁻ + MoO2I → MoOI + O⁺ + 2 e⁻ (and over 0.6 eV for 2 more thresholds).", "The spin–orbit shift, which is only rough for a transition metal's ions, is 0.49 eV for e⁻ + MoO2I → MoO2 + I⁺ + 2 e⁻.", "In the reference determinant of B2GP-PLYP-D3(BJ), MoO2⁺ is a mixture of spins (⟨S²⟩ is 0.91, against 0.75 for a pure doublet), which makes B2GP-PLYP-D3(BJ) less sure.", "In ωB97M-V, MoO2I⁻ at the neutral's structure is a mixture of spins (⟨S²⟩ is 0.41, against 0.00 for a pure singlet), and no energy is corrected for that.", "In the reference determinant of B2GP-PLYP-D3(BJ), MoO2I at the anion's structure is a mixture of spins (⟨S²⟩ is 0.91, against 0.75 for a pure doublet), which makes B2GP-PLYP-D3(BJ) less sure."]}, "run_times": ["ωB97X-D3(BJ) relaxations of a neutral species, with its vibrations, and its single points in four functionals and with spin–orbit coupling, and its ions at that structure, its Hartree–Fock orbitals and its dipole in small fields, in PySCF, 4 runs (1 to 4 atoms): 36 to 738 s each on 4 vCPUs (AMD EPYC).", "CCSD(T) in a quadruple-zeta basis, in PySCF, 6 runs (4 atoms): 85 to 661 s each on 16 vCPUs (AMD EPYC, Intel Xeon).", "search over the ions' shapes, conformers and spins, with the learned potential OrbMol-v2, 2 runs (3 to 4 atoms): 17 to 27 s each on 4 vCPUs (AMD EPYC, Intel Xeon).", "ωB97X-D3(BJ) relaxations of a cation, with its vibrations, and its single points in four functionals and with spin–orbit coupling, in PySCF, 4 runs (1 to 4 atoms): 7 to 505 s each on 4 vCPUs (AMD EPYC, Intel Xeon).", "ωB97X-D3(BJ) relaxations of an anion, with its vibrations, and its single points in four functionals and with spin–orbit coupling, in PySCF, 4 runs (1 to 4 atoms): 10 to 1,363 s each on 4 vCPUs (AMD EPYC).", "search over shapes, conformers and spins, with the learned potential OrbMol-v2 (3 atoms): 15 s on 4 vCPUs (AMD EPYC).", "ωB97X-D3(BJ) relaxations of a neutral species, with its vibrations, and its single points in four functionals and with spin–orbit coupling, in PySCF (3 atoms): 498 s on 4 vCPUs (AMD EPYC).", "CCSD(T) in a quadruple-zeta basis, in PySCF, 4 runs (3 atoms): 150 to 441 s each on 8 vCPUs (AMD EPYC, Intel Xeon).", "CCSD(T) in a quadruple-zeta basis, in PySCF, 6 runs (1 atoms): 5 to 45 s each on 4 vCPUs (AMD EPYC).", "a repeat of two charges' ωB97M-V single points, for the orbital between them, in PySCF (4 atoms): 139 s on 4 vCPUs (Intel Xeon)."]}